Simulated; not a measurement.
{"formula": "CsEuZnSe3", "space_group": "Cmcm", "property": "magnetic ground state among collinear orders", "method": {"name": "r²SCAN+rVV10", "program": "dft", "known_error": "On compounds whose moments are Eu's in our tests, it told rightly whether a magnet has a net moment or is an antiferromagnet in 40 of 65, gave a net moment to 25 of the 51 antiferromagnets, and gave moments to all 6 that have no magnetic order. Its competing phases and elements may have used any of our builds. Put on one zero, their energies agreed within 0.13 meV per atom in nine of ten, but about one magnetic run in fifty ended in another state."}, "notes": ["The moments are spins alone, and a site's is that within a sphere whose radius is about 0.4 of its atom's shortest bond.", "A label such as Se1 counts that element's sites, in the structure's order.", "r²SCAN puts Eu's filled 4f levels too high, which narrows the gap of a compound of divalent Eu or closes it, and its volume can be 5% too small."], "caution": "Some of these results are doubtful; see the notes after them.", "values": {"magnetic_order": "antiferromagnetic", "kind_of_order_is_decided_in_this_method": false, "net_moment_μB_per_formula_unit": 0.0, "site_moments_μB": {"Eu": [6.42, -6.42], "Se1": [0.06, -0.06], "Se2": [0.12, -0.12]}, "list_of_orders": [{"order": "the ground state's order (spins opposed in none of the Eu–Eu pairs at 4.20 Å, none at 5.62 Å and all at 8.09 Å)", "energy_meV_per_magnetic_atom": -0.6}, {"order": "parallel spins", "energy_meV_per_magnetic_atom": 0}, {"order": "spins opposed in none of the Eu–Eu pairs at 4.20 Å, half at 5.62 Å and all at 8.09 Å", "energy_meV_per_magnetic_atom": 6.5}, {"order": "spins opposed in none of the Eu–Eu pairs at 4.20 Å, half at 5.62 Å and none at 8.09 Å", "energy_meV_per_magnetic_atom": 6.8}, {"order": "spins opposed in none of the Eu–Eu pairs at 4.20 Å, all at 5.62 Å and all at 8.09 Å", "energy_meV_per_magnetic_atom": 8.5}]}, "structure": {"cell": {"a": 4.204, "b": 15.626, "c": 11.234}, "sites": [["Cs", "4c", 0, 0.261, 0.25], ["Eu", "4a", 0, 0, 0], ["Zn", "4c", 0, 0.5412, 0.25], ["Se", "4c", 0, 0.9476, 0.25], ["Se", "8f", 0, 0.3786, 0.5644]], "relaxed_in": "r²SCAN+rVV10", "starting_structure": "a calculated one, made by putting other elements into a structure from the Materials Project or the Crystallography Open Database and relaxing it with the learned potential PET-OMat"}, "ground_state": {"method": "r²SCAN+rVV10", "program": "dft", "energy_above_hull_meV_per_atom": 22}, "notes_on_the_results": {"notes": ["By their coarse meshes of k-points, the list's energies can be several meV off.", "The magnetic order is undecided, since the lowest states are too close to rank with confidence. One of them has a net moment of 6.0 μB per formula unit, and the values are for another. Spins are parallel out to 7.02 Å, and opposed in all of the Eu–Eu pairs at 8.09 Å and in none at 8.41 Å. The spins form alternating (010) layers, 7.8 Å apart. The pairs that Se bridges at over 140° are Eu–Se–Eu at 5.62 Å (148°), all parallel.", "This is the lowest state found from ten collinear starts. The list's distances and energies, per Eu, are from rougher runs with fewer k-points, on the structure relaxed from parallel spins. With the full k-points, and relaxed only where that promised a gain, this state lies 0.4 meV per Eu below parallel spins. Relaxing this order promised next to no gain, so its structure is the one to which the parallel start relaxed. The list leaves out further states, from +9.1 up.", "r²SCAN+rVV10 can choose the wrong magnetic order in a metal."]}}